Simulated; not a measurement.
{"formula": "MnIn2Se2S2", "space_group": "R3m", "property": "altermagnetism and spin splitting", "method": {"name": "r²SCAN+rVV10", "program": "dft", "known_error": "Its classing of a given order agreed with a second analysis for all 137 antiferromagnets in our tests, so it is as sure as the calculated order and structure."}, "notes": ["These values belong to the calculated collinear order, which may well not be the real one, and another order would have others.", "The remaining notes are on the crystal's structure and ground state.", "r²SCAN+rVV10 can give a metal moments that are too large, or that the real one lacks, and can choose the wrong order."], "caution": "The crystal's structure or ground state is in some doubt; see the notes after the results.", "structure": {"cell": {"a": 3.981, "c": 37.87}, "sites": [["Mn", "3a", 0, 0, 0], ["In", "3a", 0, 0, 0.2354], ["In", "3a", 0, 0, 0.4651], ["Se", "3a", 0, 0, 0.1], ["Se", "3a", 0, 0, 0.3566], ["S", "3a", 0, 0, 0.5301], ["S", "3a", 0, 0, 0.9349]], "relaxed_in": "r²SCAN+rVV10", "starting_structure": "a calculated one from the Alexandria database"}, "values": {"is_altermagnet": false, "largest_spin_moment_within_a_sphere_μB": 4.09}, "ground_state": {"method": "r²SCAN+rVV10", "program": "dft", "energy_above_hull_meV_per_atom": 91, "magnetic_order": "antiferromagnetic"}, "notes_on_the_results": {"notes": ["In the calculated order, spins are opposed in 2/3 of the Mn–Mn pairs at 3.98 Å. The real crystal's pattern can be another.", "It isn't an altermagnet, since a translation takes one spin's atoms to the other's, which makes the two spins' bands the same at every k-point. None of the orders that were searched is one.", "The remaining notes are on the crystal's structure and ground state.", "Another structure of this formula, one from the Materials Project in space group R3m too but with its atoms arranged differently, lies 11 meV per atom below the crystal.", "A non-collinear magnetic order, of which none was calculated, is likely to be lower.", "In its magnetic order, a distortion strains the crystal by up to 0.6% and shifts atoms by up to 0.04 Å, which is averaged out in the structure that is given.", "The ground state's bands, in r²SCAN+rVV10, touch or overlap only slightly, and that functional can close a real gap."]}}